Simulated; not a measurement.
{"formula": "Li8GeO6", "space_group": "P6_3cm", "property": "orbital make-up of the electronic states", "method": {"name": "r²SCAN, with Löwdin's projections of the states", "program": "our DFT code", "known_error": "In our tests on 61 crystals, our DFT code and VASP agreed within 0.05 eV on a centre and 1 point on a share nine times in ten, but another choice of orbitals often changes a share by 10 to 60% of itself, and typically moves a centre by 0.1 eV, or by 0.3 for an early metal's d and 0.7 for a metal's p."}, "notes": ["Our DFT code projects the states on free atoms' orbitals, made orthogonal by Löwdin's method, and our own script averages over energy, so counts and shares are approximate.", "A shell's centre is the mean energy of the middle 80% of its filled states, over all its element's atoms, and its marks are the means around their 10% and 90% points. Its count includes its share of the bonds, so a formally empty shell has one too.", "What a shell has below the lowest energy that is counted, as in the 2s bands of N, O and F, is left out, so its count can be short.", "Energies are from the valence-band top, and states are counted down to −12 eV, or −17 for Ge 4s. A shell may have gaps between its marks, so its centre is a mean and needn't be a level. Weight in a distant band can pull a mark far out, and the centre too.", "The shares of the highest filled and the lowest empty state are means over any states that are degenerate with them. Those within 0.3 eV can differ, since a flatter band nearby can outweigh that state.", "The remaining notes are on the crystal's structure and ground state.", "The gap in r²SCAN is typically 20 to 30% too narrow, by our tests."], "caution": "Some of these results are doubtful; see the notes after them.", "structure": {"cell": {"a": 5.473, "c": 10.673}, "sites": [["Li", "4b", "1/3", "2/3", 0], ["Li", "6c", 0.3125, 0, 0.1399], ["Li", "6c", 0.3969, 0, 0.7793], ["Ge", "2a", 0, 0, 0.4108], ["O", "2a", 0, 0, 0.2427], ["O", "4b", "1/3", "2/3", 0.1911], ["O", "6c", 0.3065, 0, 0.9578]], "relaxed_in": "r²SCAN", "starting_structure": "a measured one from the Crystallography Open Database"}, "values": {"filled_shells": {"Ge 4s": {"electrons_per_atom": 0.5, "centre_eV": -6.92, "lower_mark_eV": -7.0, "upper_mark_eV": -6.8}, "Ge 4p": {"electrons_per_atom": 1.0, "centre_eV": -4.19, "lower_mark_eV": -4.5, "upper_mark_eV": -3.6}, "O 2p": {"electrons_per_atom": 5.3, "centre_eV": -1.84, "lower_mark_eV": -4.4, "upper_mark_eV": -0.3}}, "shares_within_0.3_eV_of_the_valence_band_top_percent": {"O 2p": 96, "the rest": 4}, "shares_within_0.3_eV_of_the_conduction_band_bottom_percent": {"O 2p": 14, "Ge 4s": 13, "Ge 4p": 1, "the rest": 72}, "shares_of_the_highest_filled_state_percent": {"O 2p": 97, "the rest": 3}, "shares_of_the_lowest_empty_state_percent": {"Ge 4s": 12, "O 2p": 11, "Ge 4p": 1, "the rest": 76}}, "ground_state": {"method": "r²SCAN", "program": "our DFT code", "energy_above_hull_meV_per_atom": 4, "magnetic_order": "none"}, "notes_on_the_results": {"notes": ["The rest of the states lies in shells that aren't named, such as most elements' outer s, or in no orbital, as between the atoms. At the conduction-band bottom it is so large that the named shells are a poor description. Most metals' empty p shells aren't projected on, so their neighbours' counts and shares take in part of that weight.", "The remaining notes are on the crystal's structure and ground state.", "Learned potentials relaxed some other structures of this formula and put them higher, and DFT didn't calculate them, so one may still be lower."]}, "run_times": {"this_property": ["Our DFT code, r²SCAN single point with density of states (30 atoms, 108 k-points, 864-point k-mesh for the density of states): 22 s on 16 vCPUs (AMD EPYC)."]}}